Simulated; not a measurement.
{"formula": "Fe2CrCl8", "space_group": "Cm", "property": "orbital make-up of the electronic states", "method": {"name": "r²SCAN+U+rVV10 (U = 2.5 eV on Fe and 1 eV on Cr), with Löwdin's projections of the states", "program": "our DFT code", "known_error": "In our tests on eleven compounds of Cr to Ni, VASP's U, which acts on other orbitals than our DFT code's, gave the d states 1 to 9 points more of the valence edge, in one made the lowest empty state another band's, and moved the d states' centre up by up to 0.4 eV and the anion's p down by up to 0.6 in the five where those were compared, while another choice of orbitals often changes a share by 10 to 60% of itself."}, "notes": ["Our DFT code projects the states on free atoms' orbitals, made orthogonal by Löwdin's method, and our own script averages over energy, so counts and shares are approximate.", "A shell's centre is the mean energy of the middle 80% of its filled states, over all its element's atoms, and its marks are the means around their 10% and 90% points. Its count includes its share of the bonds, so a formally empty shell has one too.", "Energies are from the valence-band top, and states are counted down to −12 eV, or −17 for Cr 3d and Cl 3p. A shell may have gaps between its marks, so its centre is a mean and needn't be a level. Weight in a distant band can pull a mark far out, and the centre too.", "The U lowers the filled states of the shell that it acts on and raises the empty ones, so these figures depend on its size.", "The shares of the highest filled and the lowest empty state are means over any states that are degenerate with them. Those within 0.3 eV can differ, since a flatter band nearby can outweigh that state.", "The rest of the states lies in shells that aren't named, such as most elements' outer s, or in no orbital, as between the atoms. Most metals' empty p shells aren't projected on, so their neighbours' counts and shares take in part of that weight.", "The remaining notes are on the crystal's structure and ground state.", "In our tests on five chlorides and bromides, the gap in r²SCAN with a U was up to 1.5 eV too narrow.", "r²SCAN+U+rVV10 can choose the wrong magnetic order, or give one to a crystal that really has none.", "With a U, an order of the d orbitals can distort a crystal far more than it really does."], "caution": "The crystal's structure or ground state is in some doubt; see the notes after the results.", "structure": {"cell": {"a": 13.233, "b": 6.968, "c": 5.962, "beta": 90.12}, "sites": [["Fe", "2a", 0, 0, 0], ["Fe", "2a", 0.3252, 0, 0.1641], ["Cr", "2a", 0.1583, 0, 0.5754], ["Cl", "2a", 0.31, 0, 0.7773], ["Cl", "2a", 0.4849, 0, 0.2653], ["Cl", "2a", 0.8441, 0, 0.9026], ["Cl", "2a", 0.9994, 0, 0.3765], ["Cl", "4b", 0.086, 0.2363, 0.8214], ["Cl", "4b", 0.2234, 0.2355, 0.3433]], "relaxed_in": "r²SCAN+U+rVV10 (U = 2.5 eV on Fe and 1 eV on Cr)", "starting_structure": "a calculated one from the Alexandria database"}, "values": {"filled_shells": {"Fe 3d": {"electrons_per_atom": 6.0, "centre_eV": -5.12, "lower_mark_eV": -7.6, "upper_mark_eV": -1.1}, "Cr 3d": {"electrons_per_atom": 4.5, "centre_eV": -3.23, "lower_mark_eV": -6.0, "upper_mark_eV": -1.6}, "Cl 3p": {"electrons_per_atom": 5.5, "centre_eV": -3.01, "lower_mark_eV": -5.0, "upper_mark_eV": -1.3}}, "shares_within_0.3_eV_of_the_valence_band_top_percent": {"Fe 3d": 82, "Cl 3p": 11, "Cr 3d": 5, "the rest": 2}, "shares_within_0.3_eV_of_the_conduction_band_bottom_percent": {"Fe 3d": 76, "Cl 3p": 18, "Cr 3d": 4, "the rest": 2}, "shares_of_the_highest_filled_state_percent": {"Fe 3d": 84, "Cl 3p": 13, "Cr 3d": 1, "the rest": 2}, "shares_of_the_lowest_empty_state_percent": {"Fe 3d": 73, "Cl 3p": 12, "Cr 3d": 12, "the rest": 4}, "other_spins_edge_below_the_valence_band_top_eV": 0.62, "other_spins_edge_above_the_conduction_band_bottom_eV": 1.96, "top_and_bottom_have_opposite_spins": false}, "ground_state": {"method": "r²SCAN+U+rVV10", "program": "our DFT code", "energy_above_hull_meV_per_atom": 114, "magnetic_order": "ferrimagnetic", "kind_of_order_is_decided_in_this_method": false}, "notes_on_the_results": {"notes": ["The remaining notes are on the crystal's structure and ground state.", "The crystal's relaxation began in space group C2/m with 11 atoms in the primitive cell, and didn't keep that symmetry.", "The magnetic order is undecided, since the order that was lowest in rougher runs has no final run on this structure.", "The pattern of the opposed spins is in doubt, since the order that was lowest in rougher runs seems to lack a change of structure by which the ground state gained.", "The electrons with a U may settle in several states, and this is the lowest that a search found in this cell."]}, "run_times": {"this_property": ["Our DFT code, r²SCAN+U+rVV10 single point with density of states (11 atoms, 5×5×5 k-mesh, 810-point k-mesh for the density of states, spin-polarised): 2.5 min on 16 vCPUs (Intel Xeon)."]}}